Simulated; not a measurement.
{"formula": "RhIr2Al3", "space_group": "P4/mmm", "property": "Mössbauer parameters", "of": {"nucleus": "193Ir"}, "method": {"name": "r²SCAN", "program": "dft", "known_error": "These runs use's own PAW data, which differ from the ground state's."}, "notes": ["Spin–orbit coupling is left out, which can move the gradients at and beside Ir. In our tests it moved some heavy elements' by next to nothing, and Bi's in Bi₂Se₃ by over half."], "values": {"sites": {"Ir": {"isomer_shift_mm_per_s": -0.51, "quadrupole_splitting_mm_per_s": -0.18, "Vzz_1e21_V_per_m2": -1.19, "asymmetry": 0, "Vzz_axis": "along c"}}}, "structure": {"cell": {"a": 2.987, "c": 8.966}, "sites": [["Rh", "1a", 0, 0, 0], ["Ir", "2g", 0, 0, 0.3325], ["Al", "1d", 0.5, 0.5, 0.5], ["Al", "2h", 0.5, 0.5, 0.1639]], "relaxed_in": "r²SCAN", "starting_structure": "a calculated one from the Alexandria database"}, "ground_state": {"method": "r²SCAN", "program": "dft", "energy_above_hull_meV_per_atom": 1, "magnetic_order": "none"}, "notes_on_the_results": {"notes": ["The parameters are for atoms at rest. Velocities are for the γ ray of 73 keV. The splitting has the sign of eQVzz, for the ground level's tabulated quadrupole moment Q of +751 mb (Stone, IAEA, INDC(NDS)-0833, 2021).", "By Löwdin's projections in the DFT code, Ir's d orbitals hold 8.19 electrons, and dxy + dx²−y² − (dxz + dyz)/2 − dz² is −0.03, with z along the axis of Vzz. These counts move charge from anions to cations, so they compare only between sites with like neighbours, and to about 0.03 electron. A positive imbalance makes Vzz more positive, but uneven p orbitals, which aren't counted, often outweigh it.", "The isomer shift is against Ir metal, from the density at the nucleus by a straight line that is fitted to the measured shifts of 7 sites. So few sites make the known error itself unsure, and five of them are complex ions, which we calculated in salts of our own choice."]}, "run_times": {"this_property": ["r²SCAN single point with electric field gradients (6 atoms, 4,800 k-points): 21 s on 4 vCPUs (Intel Xeon).", "r²SCAN single point with electric field gradients on a coarser k-mesh as a check (6 atoms, 2,250 k-points): 9 s on 4 vCPUs (AMD EPYC).", "r²SCAN single point (6 atoms, 1,152 k-points): 12 s on 4 vCPUs (AMD EPYC).", "Together these used 2.8 vCPU-minutes."]}}